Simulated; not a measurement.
{"formula": "Li6CuCl8", "space_group": "I4/mmm", "property": "relaxed structure and formation energy", "method": {"name": "r²SCAN+U (U = 3 eV on Cu)", "program": "dft", "known_error": "On oxides, oxysalts and halides of mono- and divalent Cu in our tests, each left out of the fit of its elements' energies, it missed measured formation enthalpies by 0.02 eV per atom on average. Its competing phases and elements may have used any of our builds. Put on one zero, their energies agreed within 0.13 meV per atom in nine of ten, but about one magnetic run in fifty ended in another state."}, "notes": ["A learned potential took the relaxation's first steps, and DFT finished it. No distortion of lower symmetry was looked for, except any that an order of spins or orbitals brings, so the crystal may be unstable against one.", "The hull is built from a list of measured and predicted phases of these elements, in the same method. Most of those were relaxed by a learned potential and then loosely by DFT, which in a few left the potential's cell as it was.", "The energies of the metals with a U, and of O₂, F₂ and Cl₂, each have a shift that is fitted to measured formation enthalpies.", "A label such as Li1 counts that element's sites, in the structure's order.", "The formation energy is relative to bcc Li, Cu's fitted energy and Cl₂'s fitted energy.", "Its gap is called direct or indirect in the zone of the magnetic cell, which is twice as large as the crystal's primitive cell and folds its bands.", "In our tests on five chlorides and bromides, the gap in r²SCAN with a U was up to 1.5 eV too narrow.", "r²SCAN+U can choose the wrong magnetic order, or give one to a crystal that really has none.", "With a U, an order of the d orbitals can distort a crystal far more than it really does."], "caution": "Some of these results are doubtful; see the notes after them.", "structure": {"cell": {"a": 7.135, "c": 10.483}, "sites": [["Li", "4c", 0, 0.5, 0], ["Li", "8f", 0.25, 0.25, 0.25], ["Cu", "2a", 0, 0, 0], ["Cl", "4d", 0, 0.5, 0.25], ["Cl", "4e", 0, 0, 0.2574], ["Cl", "8h", 0.2315, 0.2315, 0]], "relaxed_in": "r²SCAN+U (U = 3 eV on Cu)", "before_relaxation": {"source": "a calculated one from the Alexandria database", "space_group": "Fm-3m", "cell": {"a": 10.276}, "sites": [["Li", "24d", 0, 0.25, 0.25], ["Cu", "4a", 0, 0, 0], ["Cl", "8c", 0.25, 0.25, 0.25], ["Cl", "24e", 0.2392, 0, 0]]}}, "values": {"formation_energy_eV_per_atom": -1.787, "energy_above_hull_meV_per_atom": 10, "band_gap_eV": 1.32, "gap_is_direct": false, "least_direct_gap_eV": 1.35, "density_g_per_cm3": 2.42, "volume_Å3_per_atom": 17.79, "magnetic_order": "antiferromagnetic", "kind_of_order_is_decided_in_this_method": true, "net_moment_μB_per_formula_unit": 0.0, "dimensions_of_bonding": 3, "is_polar": false, "nearest_neighbours_Å": {"Cu–Cl": 2.34, "Li–Cl": 2.52}, "neighbours": {"Li1": "6 Cl (4 at 2.53 and 2 at 2.62 Å) [LiCl₆ octahedron, angles 82 to 98°]", "Li2": "6 Cl (4 at 2.52 and 2 at 2.63 Å) [LiCl₆ octahedron]", "Cu": "6 Cl (4 at 2.34 and 2 at 2.70 Å) [CuCl₆ octahedron, uneven bonds]", "Cl1": "6 Li (4 at 2.52 and 2 at 2.62 Å)", "Cl2": "4 Li at 2.52 Å and 1 Cu at 2.70 Å", "Cl3": "1 Cu at 2.34 Å and 4 Li (2 at 2.53 and 2 at 2.63 Å)"}, "shortest_distances_of_other_pairs_Å": {"Li–Li": 3.57, "Li–Cu": 3.57}, "lowest_mixture_of_other_formulas": [{"formula": "LiCl", "space_group": "Fm-3m", "share_of_atoms": 0.8, "formation_energy_eV_per_atom": -2.059, "structure_is_from": "the Materials Project"}, {"formula": "CuCl2", "space_group": "C2/m", "share_of_atoms": 0.2, "formation_energy_eV_per_atom": -0.75, "structure_is_from": "the Materials Project"}], "energy_above_that_mixture_meV_per_atom": 10}, "notes_on_the_results": {"notes": ["The crystal's relaxation began in space group Fm-3m with 15 atoms in the primitive cell, and didn't keep that symmetry.", "Through its 6 Cl, each Li shares edges with 8 Li and 2 Cu, and corners with 6 Li (Li–Cl–Li 172 to 180°). Through its 6 Cl, Cu shares edges with 12 Li.", "No other structure of this formula was found to lie lower.", "Occupations of the d shells' natural orbitals, out of 1 for each spin, with U = 3 eV on Cu: Cu, majority 1.00 × 4, 0.99 and minority 1.00 × 3, 0.99, 0.43.", "The electrons with a U may settle in several states, and this is the lowest that a search found in this cell. The orbitals with a U have less symmetry than the starting structure, and the atoms were free to follow."]}, "run_times": {"relaxation_and_ground_state": ["The learned potential PET-MAD, first guess at the structure, which DFT may not use (15 atoms): 16 s on 4 vCPUs (AMD EPYC).", "r²SCAN+U single point (15 atoms, 4×4×4 k-mesh, spin-polarised): 26 s on 4 vCPUs (Intel Xeon).", "r²SCAN+U search for the lowest filling of the orbitals, 3 runs (spin-polarised, light settings): from 26 s to 57 s (both of those: 15 atoms, 2×2×2 k-mesh) on 4 vCPUs (Intel Xeon), summing to 1.8 min.", "r²SCAN+U single point, 15 runs: from 4 s (15 atoms, 3×3×3 k-mesh, light settings) to 37 s (30 atoms, 16 k-points, spin-polarised, light settings) on 4 vCPUs, summing to 4.2 min.", "r²SCAN+U single point, 2 runs (30 atoms, spin-polarised): 6 s (16 k-points, light settings) and 31 s (72 k-points) on 16 vCPUs.", "r²SCAN+U relaxation, 3 runs (15 atoms, spin-polarised): from 12 s (144 k-points, 2 steps) to 30 s (4×4×4 k-mesh, 6 steps) on 16 vCPUs (Intel Xeon), summing to 61 s.", "r²SCAN+U single point with band energies, 2 runs (30 atoms, 72 k-points, spin-polarised): 39 s (bands at 28 k-points) and 40 s (bands at 43 k-points) on 16 vCPUs (Intel Xeon).", "Together these used 74 vCPU-minutes."]}}